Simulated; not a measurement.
{"formula": "Ba2AgAs", "space_group": "Fm-3m", "property": "Bader charges", "method": {"name": "r²SCAN+rVV10, with Bader's analysis of the density", "program": "our DFT code", "known_error": "In our tests on over 100 crystals, our DFT code's and VASP's mean charges of an element differed by 0.01 e in the median, and by about 0.3 e at most, in perchlorates, where our DFT code's match a calculation with all the electrons."}, "notes": ["A Bader charge is not an oxidation state: in a salt it's usually smaller, and in an alloy it also counts how the atoms share the space.", "Our own script averages the atoms' charges, and gives any maximum of the density on a bond between two like atoms of a non-metal or metalloid to those atoms."], "caution": "The crystal's structure or ground state is in some doubt; see the notes after the results.", "structure": {"cell": {"a": 7.969}, "sites": [["Ba", "8c", 0.25, 0.25, 0.25], ["Ag", "4a", 0, 0, 0], ["As", "4b", 0.5, 0.5, 0.5]], "relaxed_in": "r²SCAN+rVV10", "starting_structure": "a calculated one from the Alexandria database"}, "values": {"mean_charges_e": {"Ba": 1.25, "Ag": -0.82, "As": -1.68}, "mean_basin_volumes_Å3": {"Ba": 27.7, "Ag": 32.5, "As": 38.8}}, "ground_state": {"method": "r²SCAN+rVV10", "program": "our DFT code", "energy_above_hull_meV_per_atom": 79, "magnetic_order": "none"}, "notes_on_the_results": {"notes": ["The remaining notes are on the crystal's structure and ground state.", "In r²SCAN+rVV10, a gap as narrow as this crystal's is often half the real one, or less."]}, "run_times": {"this_property": ["Our DFT code, r²SCAN+rVV10 single point with Bader charges (4 atoms, 7×7×7 k-mesh): 7 s on 4 vCPUs (AMD EPYC)."]}}